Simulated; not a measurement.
{"series": "Guests put into the same voids of amorphous Ta₄N₅, in which only the guest changes", "guest": "Ag", "host": "amorphous Ta₄N₅", "what": "One extra Ag atom, put in turn into each cell's roomiest void and the roomiest that lies 4.5 Å or more from that, and the lowest way that was found out of the place in which it comes to rest. That can be the site of a host atom, which it has pushed away. These are single hops, often uphill or with neighbours moving too, and not a path across the film.", "method": "Plane-wave PAW DFT in our DFT code, in neutral cells at the host's own lattice, with a Gaussian smearing of 0.1 eV and no vibrational terms. r²SCAN relaxed the atoms to about 0.025 eV/Å, and ran climbing-image elastic bands to 0.06, at the one k-point (¼, ¼, ¼) and without the program's default test that a top has only one unstable direction. Its energies are single points with a search for lower electronic states, on a shifted 2×2×2 mesh, with a smooth cutoff centred on 510 eV, and are extrapolated to no smearing. PBEsol and RPBE have the same structures, scaled to the host's volume in that functional, with no relaxation or search of their own, so a very low barrier can come out negative. They start from r²SCAN's state, or for a foreign guest from V to Ni afresh, with a moment on it.", "search": "The learned potential PET-MAD-S 1.6 let the guest fall, up to six times, to any lower state that it found within 2 Å or behind a barrier under 0.3 eV. It then pulled it in up to 16 directions until it rested in a well 2 Å or more away, and relaxed up to six of those paths. r²SCAN ran up to four of the lowest. From r²SCAN's start, another learned potential then made bands to up to 32 points around the guest, and r²SCAN ran up to three of the lowest. Where r²SCAN met a lower start, both searches proposed again from there, for up to six rounds in all. r²SCAN's lowest band from the last start that moves the guest 1.8 Å or more is given, with any that ends in a well preferred. In 2 of the voids a like guest's result pointed to a much lower path or site, so its path, or its whole structure with this guest in its place, was tried too, with more rounds from any lower start. ", "definitions": "The solution energy is the cell's with the guest, less the host's and that of an atom of the guest's element. Where the host relaxed to a lower state once the guest was taken out, that state is the reference (host_settled_by_eV). The barrier is the path's top over its start, and the top over the element is the sum of those two. Any settling of the glass along the path counts in its top and end. Where the guest's resting place includes the chief moves of a still lower state, which the same cell reached once a guest was taken out in another run, that one is the reference (host_settled_in_another_run_by_eV). An element's reference is its crystal, relaxed in each functional: face-centred cubic Ag. A rate is (kT/h) exp(−barrier/kT), with that prefactor assumed, for a guest that is already at the start. It ignores the hop back, and so is no rate of diffusion. Neighbours lie within 0.45 Å of the sum of the two covalent radii. Charges and volumes are Bader's, and are null where the program warned of unstable basins at or beside the guest, and for Be, whose charges proved erratic. Moments are Hirshfeld's, and in a host that is otherwise no magnet a small one on the cell alone may be an artefact. atoms_near lists those within 3.6 Å of the guest, by their x, y and z from it in Å. band is at the one k-point, and gives each image's distance of the guest from its start in Å, and its energy in eV. Of the other bands, an unfinished one was usually stopped as too high, so its top is no saddle, and one to no well ends under 0.05 eV below its top. band's_warnings are the program's own codes. estimated_change_at_a_relaxed_volume_eV comes from the pressures and the bulk modulus, and isn't included in any value.", "lab_check": "This missed its check. It rests on three loose measurements of Cu's activation energy, with a mark of 25% on average. The last probably includes the energy of solution, and our mean top over the element is 58% under it. We found no value that we could use for amorphous Ta–N, Ta–Si–N, Ti–Si–N, W–N or a carbide. In 32 scored cases in metallic glasses the same barrier was on average 53% off, and too low in all. So these single hops' barriers and rates shouldn't be taken for those of long-range diffusion. No solution energy was checked.", "known_errors": "Sites differ, so in nitrides and carbides a case's mean solution energy has a standard error of about 0.24 eV (34% of its typical size), and its mean barrier one of 0.23 eV (18%). In other hosts those are 0.16 eV (26%) and 0.18 eV (16%). A missed path leaves a barrier too high, and a missed site leaves a solution energy too high and usually its barrier too low. A settling of the glass that no run exposed counts as binding, and leaves a solution energy too low. The later rounds of the search lowered the first round's top by over 0.1 eV in 161 of 791 voids. In 5% of hops the motion across the top is chiefly the host's, so the barrier of the guest's own step may differ. In 15 cases, a search twice as hard from another seed moved 90 solution energies by a mean of 0.24 eV (31% of their mean size): 22 down and 14 up by over 0.1 eV, and at worst by 2.0. It moved 88 barriers by a mean of 0.29 eV (22% of their mean size): 22 down and 24 up by over 0.1 eV, and at worst by 2.5. It moved those 15 cases' mean barriers by a mean of 0.16 eV (12% of their mean size). Going from the one k-point to the mesh moved 1309 barriers of voids and vacancies by a mean of 0.05 eV (5% of their mean size), and a 3×3×3 mesh then moved 16 voids' barriers by a mean of 0.02 eV (1% of their mean size). VASP's r²SCAN, on the same structures, differed from 23 barriers by a mean of 0.005 eV (0.5% of their mean size). The test of a top's order left 13 voids' barriers unchanged, 12 of them in metallic glasses. Three more, in trial cells of nitrides, gave no comparison, as the repeat found a lower start. No larger cell was tried.", "the_host": {"cells": "3 periodic cells with no surface, chosen from four or five for a low energy and no strong Bragg peak, though so small a cell can be partly ordered or demixed. Learned potentials quenched them from the melt (NEP89, under 1 GPa, at about 600 K/ps), with springs to keep hot anions from pairing. The learned PET-MAD-S 1.6 annealed each briefly and kept whichever of 330 or more local disturbances, swaps of unlike atoms among them, lowered it, and r²SCAN relaxed it to about zero stress. Such a glass can still settle further, and a deposited film can be more porous, less pure or crystalline.", "atoms_in_a_cell": {"N": 65, "Ta": 52}, "in_r²SCAN_without_spin": {"density_g_cm3": 12.26, "one_cell's_rough_bulk_modulus_GPa": 240, "states_at_the_Fermi_level_per_eV_and_atom": 0.22, "mean_Bader_charges_e": {"N": -1.66, "Ta": 2.08}}}, "over_the_voids": {"solution_energy_eV": {"count": 6, "mean": {"r²SCAN": 1.32, "PBEsol": 1.06, "RPBE": 1.47}, "r²SCAN's_range": [0.24], "r²SCAN's_standard_error": 0.36, "methods'_agreement_beyond_0.05_eV": {"on_each_member's_sign": {"agree": 4, "disagree": 1, "too_close_to_tell": 1}, "on_each_pair's_order": {"agree": 14, "disagree": 1}}}, "barrier_eV": {"count": 6, "mean": {"r²SCAN": 2.13, "PBEsol": 2.02, "RPBE": 1.91}, "r²SCAN's_range": [3.35], "r²SCAN's_standard_error": 0.33, "methods'_agreement_beyond_0.05_eV": {"on_each_member's_sign": {"agree": 6, "disagree": 0}, "on_each_pair's_order": {"agree": 15, "disagree": 0}}}, "top_over_the_element_eV": {"count": 6, "mean": {"r²SCAN": 3.45, "PBEsol": 3.08, "RPBE": 3.39}, "r²SCAN's_range": [2.98, 4.23], "r²SCAN's_standard_error": 0.19, "methods'_agreement_beyond_0.05_eV": {"on_each_member's_sign": {"agree": 6, "disagree": 0}, "on_each_pair's_order": {"agree": 11, "disagree": 0, "too_close_to_tell": 4}}}}, "voids": [{"cell": 1, "solution_energy_eV": {"r²SCAN": 1.6, "PBEsol": 1.32, "RPBE": 1.72}, "barrier_eV": {"r²SCAN": 1.69, "PBEsol": 1.71, "RPBE": 1.54}, "top_over_the_element_eV": {"r²SCAN": 3.29, "PBEsol": 3.02, "RPBE": 3.25}, "end_over_start_eV": {"r²SCAN": 0.85, "RPBE": 0.73}, "log10_of_the_hop's_rate_per_s": {"100 °C": {"r²SCAN": -9.9, "PBEsol": -10.2, "RPBE": -7.9, "spread": 2.3}, "400 °C": {"r²SCAN": 0.5, "PBEsol": 0.4, "RPBE": 1.6, "spread": 1.2}}, "in_r²SCAN": {"start's_distance_from_the_void_Å": 2.5, "at_the_start": {"neighbours": {"N": {"count": 2, "shortest_Å": 2.3, "mean_Å": 2.33}, "Ta": {"count": 7, "shortest_Å": 2.72, "mean_Å": 2.88}}, "charge_e": -0.17, "volume_Å³": 17.2, "moment_μB": 0.0, "atoms_near": "N -1.93 1.22 0.33; N 0.23 -2.23 0.72; N -0.22 0.42 2.60; Ta 2.04 1.68 -0.65; N 0.85 2.48 0.86; Ta 2.08 -1.82 0.26; Ta -2.63 -0.24 -0.91; Ta 0.31 -1.07 -2.57; N -1.31 0.30 -2.47; Ta 1.75 1.04 2.19; N -1.54 -2.20 -1.33; Ta -1.08 2.15 1.86; Ta 0.08 -1.57 2.61; N 1.67 0.73 -2.64; N 2.23 -0.97 2.12; N -2.99 -1.14 0.97; N 3.46 -0.34 -0.44; N 1.71 -2.55 -1.80"}, "host_atoms_displaced_over_1_Å_at_the_start": {}, "rise_in_the_cell's_pressure_on_insertion_GPa": 1.84, "estimated_change_at_a_relaxed_volume_eV": {"solution_energy": -0.06, "barrier": -0.07}, "at_the_top": {"neighbours": {"N": {"count": 4, "shortest_Å": 2.18, "mean_Å": 2.34}, "Ta": {"count": 6, "shortest_Å": 2.74, "mean_Å": 3.03}}, "charge_e": 0.43, "volume_Å³": 15.9, "moment_μB": 0.0, "atoms_near": "N -2.05 0.76 -0.01; N 2.04 -1.01 0.23; N -0.09 -0.38 -2.31; N -0.29 -0.17 2.55; Ta 1.98 0.18 1.89; Ta 1.23 -1.98 -1.46; N -0.37 -2.72 0.44; Ta -1.35 1.49 -1.92; Ta -2.04 0.61 1.93; N 1.24 2.01 1.69; N -0.52 2.83 -0.62; N -2.66 -1.90 0.64; Ta -1.33 -2.32 2.26; Ta -3.44 -0.62 -0.58"}, "moving_most_across_the_top": "the guest", "at_the_end": {"neighbours": {"N": {"count": 5, "shortest_Å": 2.22, "mean_Å": 2.36}, "Ta": {"count": 8, "shortest_Å": 2.7, "mean_Å": 3.09}}, "charge_e": 0.42, "volume_Å³": 15.8, "moment_μB": 0.0}, "jump_Å": 3.05, "neighbours_left_behind": 6, "other_atoms_that_moved_over_1_Å": ["N 2.4", "Ta 1.8", "N 1.2"], "band": [[0.0, 0.0], [0.1, 0.47], [0.2, 0.13], [0.3, 0.1], [0.2, -0.01], [0.3, 0.05], [1.0, 0.96], [2.3, 1.66], [2.7, 1.14], [2.9, 0.57], [3.0, 0.82]], "band's_warnings": ["neb_end_point"], "other_bands'_tops_eV": ["2.70", "2.75", "1.45 (to no well)", "2.88 (unfinished)", "3.78 (unfinished)"], "moved_with_spin": false, "rise_in_the_cell's_pressure_from_start_to_top_GPa": 0.88}}, {"cell": 1, "solution_energy_eV": {"r²SCAN": 1.86, "PBEsol": 2.04, "RPBE": 2.06}, "barrier_eV": {"r²SCAN": 2.37, "PBEsol": 2.13, "RPBE": 1.98}, "top_over_the_element_eV": {"r²SCAN": 4.23, "PBEsol": 4.17, "RPBE": 4.04}, "end_over_start_eV": {"r²SCAN": 0.63, "PBEsol": 0.27, "RPBE": 0.47}, "log10_of_the_hop's_rate_per_s": {"100 °C": {"r²SCAN": -19.1, "PBEsol": -15.9, "RPBE": -13.8, "spread": 5.3}, "400 °C": {"r²SCAN": -4.6, "PBEsol": -2.8, "RPBE": -1.7, "spread": 2.9}}, "in_r²SCAN": {"start's_distance_from_the_void_Å": 1.1, "at_the_start": {"neighbours": {"N": {"count": 2, "shortest_Å": 2.24, "mean_Å": 2.31}, "Ta": {"count": 8, "shortest_Å": 2.66, "mean_Å": 3.05}}, "charge_e": -0.09, "volume_Å³": 18.1, "moment_μB": 0.0, "atoms_near": "N -0.75 2.11 0.17; N 1.35 -0.95 1.71; Ta 1.20 -2.37 0.17; Ta -2.27 1.02 1.23; N 0.92 -1.95 -1.83; N 2.23 1.73 0.35; Ta -1.14 1.83 -1.89; N -1.97 0.00 -2.21; Ta -1.01 -1.80 -2.14; Ta -2.02 -2.00 1.29; N -2.40 -1.93 -0.71; N 0.75 1.53 2.67; Ta 0.82 2.86 1.24; Ta -0.06 -0.25 3.23; N -0.33 -3.06 1.42; N 0.93 2.28 -2.34; N 3.09 -1.07 -0.95; N -2.99 1.70 -0.67; Ta 2.67 0.65 2.20"}, "host_atoms_displaced_over_1_Å_at_the_start": {"N": 1}, "rise_in_the_cell's_pressure_on_insertion_GPa": 3.31, "estimated_change_at_a_relaxed_volume_eV": {"solution_energy": -0.2, "barrier": -0.22}, "at_the_top": {"neighbours": {"N": {"count": 1, "shortest_Å": 2.06, "mean_Å": 2.06}, "Ta": {"count": 6, "shortest_Å": 2.56, "mean_Å": 2.89}}, "charge_e": -0.14, "volume_Å³": 18.7, "moment_μB": 0.0, "atoms_near": "N 1.87 -0.80 -0.35; Ta -2.23 1.15 -0.52; N 1.07 2.18 0.99; N -0.70 2.11 -1.62; N -1.84 1.25 1.71; Ta -2.09 -1.90 -0.33; Ta -0.55 -0.42 2.76; Ta 1.19 -2.26 -1.49; N -0.32 -2.93 -0.30; Ta 2.79 0.90 0.45; N -1.88 -1.67 1.76; Ta 0.87 2.94 -0.70; N 2.34 1.88 -1.47; N 1.05 -1.83 2.67; N -2.16 -1.67 -2.34"}, "moving_most_across_the_top": "Ta, 2.8 Å from the guest", "at_the_end": {"neighbours": {"N": {"count": 3, "shortest_Å": 2.13, "mean_Å": 2.33}, "Ta": {"count": 7, "shortest_Å": 2.71, "mean_Å": 3.15}}, "charge_e": 0.35, "volume_Å³": 16.4, "moment_μB": 0.0}, "jump_Å": 2.49, "neighbours_left_behind": 3, "other_atoms_that_moved_over_1_Å": ["Ta 2.3"], "band": [[0.0, 0.0], [0.0, 0.07], [0.2, 0.21], [0.7, 0.51], [1.2, 0.98], [1.4, 1.77], [1.8, 2.34], [1.8, 1.46], [2.1, 0.73], [2.5, 0.57]], "other_bands'_tops_eV": ["5.53 (unfinished)", "6.34 (unfinished)"], "proposed_paths_that_gave_no_band": 2, "moved_with_spin": false, "rise_in_the_cell's_pressure_from_start_to_top_GPa": 1.49}}, {"cell": 2, "doubts": ["Some of these results are doubtful; see the notes after them."], "solution_energy_eV": {"r²SCAN": 1.14, "PBEsol": 0.94, "RPBE": 1.35}, "barrier_eV": {"r²SCAN": 1.84, "PBEsol": 1.8, "RPBE": 1.69}, "top_over_the_element_eV": {"r²SCAN": 2.98, "PBEsol": 2.74, "RPBE": 3.03}, "end_over_start_eV": {"r²SCAN": 1.78, "PBEsol": 1.72, "RPBE": 1.64}, "log10_of_the_hop's_rate_per_s": {"100 °C": {"r²SCAN": -11.9, "PBEsol": -11.4, "RPBE": -9.9, "spread": 2.0}, "400 °C": {"r²SCAN": -0.6, "PBEsol": -0.3, "RPBE": 0.5, "spread": 1.1}}, "host_settled_by_eV": {"r²SCAN": 0.79}, "in_r²SCAN": {"start's_distance_from_the_void_Å": 0.7, "at_the_start": {"neighbours": {"N": {"count": 1, "shortest_Å": 2.22, "mean_Å": 2.22}, "Ta": {"count": 8, "shortest_Å": 2.72, "mean_Å": 3.03}}, "charge_e": -0.09, "volume_Å³": 17.6, "moment_μB": 0.0, "atoms_near": "N 0.61 1.99 0.78; N -0.63 -0.75 -2.43; Ta 2.01 -0.76 -1.67; Ta -0.51 -2.57 -0.83; N -0.30 -2.43 1.28; N -2.37 1.27 -0.73; N -2.36 -1.63 -0.08; Ta 0.27 1.19 2.65; Ta 1.82 -1.89 1.47; Ta 1.76 2.27 -1.10; Ta -1.25 2.83 0.14; N -1.62 0.51 2.58; Ta -1.95 -1.44 2.01; N 1.59 -0.26 2.79; N 1.55 1.02 -2.70; N 3.15 -1.30 -0.07; Ta -2.10 0.74 -2.74; N -0.17 3.17 -1.55"}, "host_atoms_displaced_over_1_Å_at_the_start": {"Ta": 1}, "rise_in_the_cell's_pressure_on_insertion_GPa": 1.15, "estimated_change_at_a_relaxed_volume_eV": {"solution_energy": 0.0, "barrier": -0.04}, "at_the_top": {"neighbours": {"N": {"count": 3, "shortest_Å": 2.22, "mean_Å": 2.29}, "Ta": {"count": 9, "shortest_Å": 2.62, "mean_Å": 3.01}}, "charge_e": -0.11, "volume_Å³": 16.3, "moment_μB": 0.0, "atoms_near": "N -1.47 1.66 -0.03; N -0.66 -0.72 2.06; N 2.25 -0.11 0.74; N 1.23 2.23 -0.58; Ta -0.23 -2.52 0.69; N 1.09 -2.16 -1.03; Ta -0.42 1.81 -1.89; Ta -0.29 -1.27 -2.38; Ta -2.00 0.85 1.79; Ta 2.44 0.61 -1.36; Ta 1.45 -0.53 2.52; Ta -0.26 3.33 0.69; Ta 2.73 -2.18 0.32; Ta 2.72 2.02 1.05; N -0.49 0.59 -3.48"}, "moving_most_across_the_top": "Ta, 4.6 Å from the guest", "at_the_end": {"neighbours": {"N": {"count": 3, "shortest_Å": 2.21, "mean_Å": 2.27}, "Ta": {"count": 9, "shortest_Å": 2.64, "mean_Å": 3.0}}, "charge_e": -0.13, "volume_Å³": 16.4, "moment_μB": 0.0}, "jump_Å": 2.27, "neighbours_left_behind": 4, "other_atoms_that_moved_over_1_Å": [], "band": [[0.0, 0.0], [0.0, 0.29], [0.0, 0.09], [0.1, 0.16], [0.1, 0.17], [0.1, 0.11], [0.9, 0.91], [1.8, 1.54], [2.1, 1.83], [2.3, 1.85], [2.3, 1.73]], "other_bands'_tops_eV": ["2.63", "2.67", "2.78", "3.09 (unfinished)", "3.90 (unfinished)"], "proposed_paths_that_gave_no_band": 1, "moved_with_spin": false, "rise_in_the_cell's_pressure_from_start_to_top_GPa": 1.01}, "notes_on_the_results": {"doubts": ["The motion across the top is chiefly that of other atoms, so the barrier of the hopping atom's own step may differ.", "The host settled by 0.8 eV around this guest, so its cell is no longer quite the one that other guests met."]}}, {"cell": 2, "doubts": ["Some of these results are doubtful; see the notes after them."], "solution_energy_eV": {"PBEsol": -0.13, "RPBE": 0.6}, "barrier_eV": {"r²SCAN": 2.52, "PBEsol": 2.63, "RPBE": 2.22}, "top_over_the_element_eV": {"r²SCAN": 3.02, "PBEsol": 2.49, "RPBE": 2.82}, "end_over_start_eV": {"r²SCAN": 2.48, "PBEsol": 2.82, "RPBE": 2.23}, "log10_of_the_hop's_rate_per_s": {"100 °C": {"r²SCAN": -21.1, "PBEsol": -22.6, "RPBE": -17.1, "spread": 5.5}, "400 °C": {"r²SCAN": -5.7, "PBEsol": -6.5, "RPBE": -3.5, "spread": 3.0}}, "in_r²SCAN": {"start's_distance_from_the_void_Å": 2.2, "at_the_start": {"neighbours": {"N": {"count": 1, "shortest_Å": 2.37, "mean_Å": 2.37}, "Ta": {"count": 7, "shortest_Å": 2.62, "mean_Å": 2.93}}, "charge_e": -0.72, "volume_Å³": 22.6, "moment_μB": 0.0, "atoms_near": "N -0.47 -1.49 1.79; Ta -2.27 -0.23 -1.28; Ta 1.67 -1.59 1.32; Ta 0.69 2.50 0.77; Ta 0.46 1.18 -2.48; Ta -1.79 -2.50 0.54; N 1.10 2.69 -1.28; N 3.16 -0.47 0.30; N -3.09 -0.81 0.48; N 1.10 -0.64 -2.97; N 0.28 1.80 2.68; Ta 2.80 -0.32 -1.67; N -1.94 -2.27 -1.53; Ta -0.28 -0.12 3.34; N 1.90 -0.30 2.76; N -1.44 0.48 -3.15"}, "host_atoms_displaced_over_1_Å_at_the_start": {"N": 4, "Ta": 3}, "rise_in_the_cell's_pressure_on_insertion_GPa": 2.15, "estimated_change_at_a_relaxed_volume_eV": {"solution_energy": -0.08, "barrier": -0.08}, "at_the_top": {"neighbours": {"N": {"count": 1, "shortest_Å": 2.46, "mean_Å": 2.46}, "Ta": {"count": 6, "shortest_Å": 2.71, "mean_Å": 2.94}}, "charge_e": -0.21, "volume_Å³": 19.3, "moment_μB": 0.0, "atoms_near": "N -1.04 2.11 0.75; N 1.85 0.81 1.67; Ta -0.42 -1.47 -2.24; Ta 2.60 0.99 -0.36; N -2.31 -0.72 1.45; Ta -2.72 -0.75 -0.48; Ta 1.26 -1.10 2.35; N -1.86 -0.04 -2.22; Ta 0.02 1.67 2.40; N -1.63 -2.44 -0.68; N 0.85 -2.68 1.11; N 1.35 2.68 -0.69; Ta -0.61 3.30 -0.81"}, "moving_most_across_the_top": "Ta, 2.8 Å from the guest", "at_the_end": {"neighbours": {"N": {"count": 2, "shortest_Å": 2.42, "mean_Å": 2.49}, "Ta": {"count": 7, "shortest_Å": 2.76, "mean_Å": 2.99}}, "charge_e": -0.25, "volume_Å³": 18.6, "moment_μB": 0.0}, "jump_Å": 2.39, "neighbours_left_behind": 5, "other_atoms_that_moved_over_1_Å": ["N 1.6", "Ta 1.5", "N 1.4"], "band": [[0.0, 0.0], [0.2, 0.43], [0.3, 0.56], [0.4, 1.04], [0.4, 1.72], [0.5, 1.69], [0.6, 1.61], [0.8, 2.01], [1.2, 2.35], [1.6, 2.4], [1.9, 2.44], [2.2, 2.56], [2.4, 2.43]], "other_bands'_tops_eV": ["3.52 (unfinished)"], "moved_with_spin": false, "rise_in_the_cell's_pressure_from_start_to_top_GPa": 0.86}, "notes_on_the_results": {"doubts": ["The end lies under 0.05 eV below the top, on the band or in the single points, so the guest may fall straight back."]}}, {"cell": 3, "solution_energy_eV": {"r²SCAN": 0.24, "PBEsol": 0.02, "RPBE": 0.46}, "barrier_eV": {"r²SCAN": 3.35, "PBEsol": 2.98, "RPBE": 3.18}, "top_over_the_element_eV": {"r²SCAN": 3.59, "PBEsol": 3.0, "RPBE": 3.63}, "end_over_start_eV": {"r²SCAN": 2.91, "PBEsol": 2.55, "RPBE": 2.72}, "log10_of_the_hop's_rate_per_s": {"100 °C": {"r²SCAN": -32.4, "PBEsol": -27.4, "RPBE": -30.0, "spread": 5.0}, "400 °C": {"r²SCAN": -12.0, "PBEsol": -9.2, "RPBE": -10.6, "spread": 2.8}}, "host_settled_in_another_run_by_eV": {"r²SCAN": 0.2}, "in_r²SCAN": {"start's_distance_from_the_void_Å": 1.3, "at_the_start": {"neighbours": {"N": {"count": 2, "shortest_Å": 2.54, "mean_Å": 2.57}, "Ta": {"count": 9, "shortest_Å": 2.81, "mean_Å": 3.1}}, "charge_e": -0.35, "volume_Å³": 20.3, "moment_μB": 0.0, "atoms_near": "N 1.23 1.05 -1.96; N -1.94 0.16 -1.73; Ta -1.19 -2.13 1.39; Ta 0.69 2.23 1.63; Ta 1.44 -2.47 0.26; Ta -2.77 1.03 -0.23; N -2.75 -0.67 1.24; N -0.52 -3.03 -0.34; Ta 1.11 -0.48 2.90; N 2.18 2.27 0.19; Ta 2.95 0.68 -0.88; N 2.95 -1.26 -0.59; Ta -0.50 0.81 -3.12; Ta -1.90 0.79 2.56; N 0.73 -2.44 2.26; N -0.07 1.18 3.30; Ta 0.99 3.14 -1.27"}, "host_atoms_displaced_over_1_Å_at_the_start": {"N": 1, "Ta": 1}, "rise_in_the_cell's_pressure_on_insertion_GPa": 1.13, "estimated_change_at_a_relaxed_volume_eV": {"solution_energy": -0.04, "barrier": -0.12}, "at_the_top": {"neighbours": {"N": {"count": 2, "shortest_Å": 2.38, "mean_Å": 2.39}, "Ta": {"count": 7, "shortest_Å": 2.69, "mean_Å": 3.12}}, "charge_e": -0.06, "volume_Å³": 20.6, "moment_μB": 0.0, "atoms_near": "N 0.92 2.14 -0.48; N -2.15 1.07 -0.18; Ta 1.19 -1.50 1.89; Ta -0.97 2.08 -1.57; N -0.78 -2.27 1.46; N -1.61 -1.99 -1.21; Ta -0.06 -2.88 -0.46; N 2.75 -0.33 1.00; Ta 2.62 1.60 0.65; N 2.01 -2.53 -0.35; Ta -2.90 -0.32 -1.60; Ta 1.87 1.88 -2.29; Ta -1.47 -1.12 2.99"}, "moving_most_across_the_top": "the guest", "at_the_end": {"neighbours": {"N": {"count": 1, "shortest_Å": 2.58, "mean_Å": 2.58}, "Ta": {"count": 7, "shortest_Å": 2.77, "mean_Å": 3.03}}, "charge_e": -0.2, "volume_Å³": 20.0, "moment_μB": 0.0}, "jump_Å": 2.95, "neighbours_left_behind": 7, "other_atoms_that_moved_over_1_Å": ["N 1.8"], "band": [[0.0, 0.0], [0.1, 0.29], [0.0, 1.96], [0.0, 2.13], [0.7, 2.57], [1.8, 3.28], [2.4, 3.06], [3.0, 2.82]], "other_bands'_tops_eV": ["4.56 (unfinished)"], "moved_with_spin": false, "rise_in_the_cell's_pressure_from_start_to_top_GPa": 1.42}}, {"cell": 3, "solution_energy_eV": {"PBEsol": 2.16, "RPBE": 2.66}, "barrier_eV": {"PBEsol": 0.89, "RPBE": 0.89}, "top_over_the_element_eV": {"PBEsol": 3.05, "RPBE": 3.55}, "end_over_start_eV": {"PBEsol": 0.65, "RPBE": 0.73}, "log10_of_the_hop's_rate_per_s": {"100 °C": {"r²SCAN": -0.5, "PBEsol": 0.9, "RPBE": 0.9, "spread": 1.4}, "400 °C": {"r²SCAN": 5.7, "PBEsol": 6.5, "RPBE": 6.5, "spread": 0.8}}, "in_r²SCAN": {"start's_distance_from_the_void_Å": 0.1, "at_the_start": {"neighbours": {"N": {"count": 4, "shortest_Å": 2.29, "mean_Å": 2.41}, "Ta": {"count": 8, "shortest_Å": 2.77, "mean_Å": 3.09}}, "charge_e": 0.41, "volume_Å³": 15.2, "moment_μB": 0.0, "atoms_near": "N -0.99 2.07 0.07; N 1.37 -1.47 1.16; N 0.14 0.72 -2.35; N -2.31 -0.12 -1.12; Ta -0.79 -1.31 -2.31; Ta 0.56 -0.60 2.66; N -1.17 -2.48 -0.61; N 1.42 -1.80 -1.71; N 2.51 1.29 0.51; N 0.42 1.43 2.48; Ta 0.91 2.65 0.91; Ta -2.71 0.96 0.67; Ta 2.79 -0.97 -0.26; N -1.22 -1.37 2.47; Ta 0.97 -3.22 -0.02; Ta -0.60 2.71 -1.92; N 1.21 3.15 -0.99; Ta 1.89 -0.07 -3.01"}, "host_atoms_displaced_over_1_Å_at_the_start": {}, "rise_in_the_cell's_pressure_on_insertion_GPa": 1.77, "estimated_change_at_a_relaxed_volume_eV": {"solution_energy": -0.06, "barrier": -0.05}, "at_the_top": {"neighbours": {"N": {"count": 3, "shortest_Å": 1.98, "mean_Å": 2.21}, "Ta": {"count": 9, "shortest_Å": 2.61, "mean_Å": 3.21}}, "charge_e": 0.45, "volume_Å³": 16.0, "moment_μB": 0.0}, "moving_most_across_the_top": "the guest", "at_the_end": {"neighbours": {"N": {"count": 3, "shortest_Å": 2.03, "mean_Å": 2.16}, "Ta": {"count": 8, "shortest_Å": 2.72, "mean_Å": 3.04}}, "charge_e": 0.41, "volume_Å³": 14.7, "moment_μB": 0.0}, "jump_Å": 3.73, "neighbours_left_behind": 11, "other_atoms_that_moved_over_1_Å": [], "band": [[0.0, 0.0], [0.5, 0.14], [1.1, 0.32], [1.5, 0.57], [2.2, 0.92], [2.7, 1.07], [3.3, 0.96], [3.7, 0.84]], "other_bands'_tops_eV": ["1.07", "3.53 (unfinished)", "3.70 (unfinished)"], "moved_with_spin": false, "rise_in_the_cell's_pressure_from_start_to_top_GPa": 0.61}}], "run_times": ["a search for paths on the learned potential PET-MAD-S 1.6 (118 atoms): 4,169 s on 16 vCPUs (AMD EPYC).", "r²SCAN relaxations and elastic bands in our DFT code, for a guest in a void, 16 runs (118 atoms): 20 to 178 s each on one H200.", "searches for saddles and their ends with a learned potential, and not DFT, 7 runs (118 atoms): 24 to 124 s each on one shared H100.", "a search for paths on the learned potential PET-MAD-S 1.6, 4 runs (118 atoms): 1,497 to 3,396 s each on 4 vCPUs (AMD EPYC).", "searches for lower electronic states, and single points in r²SCAN, PBEsol and RPBE, in our DFT code, 8 runs (117 to 118 atoms): 40 to 127 s each on one H200.", "r²SCAN relaxations and elastic bands in our DFT code, for a guest in a void, 2 runs (117 to 118 atoms): 18 to 48 s each on one H100.", "searches for lower electronic states, and single points in r²SCAN, PBEsol and RPBE, in our DFT code, 3 runs (117 to 118 atoms): 46 to 120 s each on one H100.", "r²SCAN relaxation of an element's crystal in our DFT code (1 atoms): 8 s on 8 vCPUs (AMD EPYC).", "PBEsol relaxation of an element's crystal in our DFT code (1 atoms): 6 s on 8 vCPUs (AMD EPYC).", "RPBE relaxation of an element's crystal in our DFT code (1 atoms): 7 s on 8 vCPUs (AMD EPYC)."]}